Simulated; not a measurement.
{"material": "Hf₃Si₂ on InP(110)", "family": "semiconductors under one contact", "design": {"semiconductor": "InP", "face": "(110)", "contact": "Hf3Si2"}, "name": "Hf₃Si₂ on InP(110)", "semiconductor": "InP", "semiconductor_face": "(110)", "contact": "Hf3Si2", "contact_structure": "U₃Si₂ type", "contact_space_group": "P4/mbm", "spin": "none, so any magnetic order is left out", "terminating_element": null, "segregated_element": null, "method": "Periodic cells of alternating semiconductor and contact, each with two interfaces and its own orientation of the contact, which takes the strain. The learned potential PET-MAD chose each cell's endings and arrangement. Our DFT code then relaxed all but the semiconductor's middle in r²SCAN (PAW, 480 eV). A barrier joins r²SCAN's Fermi level to the bulk's HSE06 band edges through the electrostatic potential in that middle, with spin–orbit coupling in the valence edge. It and the interface energy are means of the cell's two interfaces. The interface energy is against the bulk semiconductor and the strained contact, whose strain energy is the learned potential's, at the chemical potentials given, which are in the middle of any range that is left free, and against the pure element for any added atoms. That with no reservoir has each cell at the potentials that favour it least, of those that the two crystals allow. A relaxation has settled once its forces are under 0.12 eV/Å and the next step promises under 0.03 eV, or once they are under 0.35 eV/Å and two steps have gained under 0.03 eV.", "check_against_measurements": {"summary": "The calculated electron barriers were compared with 84 published values, for cleanly laid metals and a few silicides on 16 semiconductors, and their difference between two semiconductors under one contact was 0.42 eV off (root mean square), or 0.38 eV without two partly finished cases. Diamond, SiC, GaN and ZnO were then set aside, as their barriers had been 0.6 to 1.2 eV off in separate checks of changing the contact, and on the other eleven it was 0.30 eV off, against 0.58 eV for predicting none, with barriers that were 0.16 eV too low on average, and nearly 0.4 eV on ZnS, ZnTe and CdTe. The difference between two contacts on one III–V crystal was worse than predicting none, and so was that between two nitrides or other such compounds on Si or Ge. On Ge, counting a later comparison, six of the seven contacts that were calculated under 0.35 eV measure 0.49 to 0.60. The ordered alloys, InAs, GaSb, AlSb, AlP, BP, BAs, BeTe, CdSe, the polar faces of CdS, compound contacts on any of these but Si and Ge, hole barriers, interface energies and the effect of changing the face are unchecked.", "properties": {"electron barrier": {"bar": "missed, with an error in a change of 0.42 eV, against a bar of 0.40 and 1.50 for predicting no change, once two partly finished cases are counted", "least_change_taken_as_resolved": "0.45 eV"}}, "failed": {"a barrier's change between two contacts on one III–V crystal": "an error in a change of 0.22 eV, against a bar of 0.40 and 0.17 for predicting no change", "a barrier's change between two nitrides or other such compounds on Si or Ge": "an error in a change of 0.36 eV, against a bar of 0.40 and 0.26 for predicting no change"}}, "notes": ["every interface is clean and at 0 K; the search lets the outer 3 to 4 Å of each crystal mix, which for a reactive metal can take up most or all of the contact, as that may be only 11 Å thick", "the search is short and can miss the lowest arrangement, and the barriers have no image lowering or band bending", "the k-mesh is shifted to leave out the zone's centre, so states at a band's very edge aren't sampled; a negative barrier means that the Fermi level lies in the band, and its size is rough", "VASP supplied the band edges' small steps from the k-mesh to the true extrema, and the spin–orbit shift"], "caution": "Some of these results are doubtful; see the notes after them.", "electron_barrier_eV": 0.32, "hole_barrier_eV": 1.02, "hse06_band_gap_eV": 1.34, "interface_energy_J_per_m2": 0.46, "interface_energy_with_no_reservoir_J_per_m2": 1.29, "values_are": "means over the cells", "cells_without_a_result": 0, "barrier_standard_error_eV": 0.15, "barrier_standard_error_is": "from the difference between a cell's two interfaces", "chemical_potentials_against_the_elements_eV": {"In": -0.38, "P": -0.38, "Hf": -0.7, "Si": -1.05}, "cells": [{"contact_face": "(110)", "contact_strains_percent": [3.3, -1.2], "area_angstrom2": 73.9, "formula": "Hf36In34P36Si16", "electron_barrier_eV": 0.36, "hole_barrier_eV": 0.98, "interface_energy_J_per_m2": 0.55, "rough_electron_barriers_at_the_semiconductors_upper_and_lower_faces_from_the_field_in_its_middle_eV": [0.66, 0.05], "depth_of_the_deepest_atom_whose_bonding_differs_from_the_bulks_angstrom": 4.1, "k_mesh": [4, 4, 1], "largest_force_eV_per_angstrom": 0.106, "relaxation_settled": true, "thickest_mixed_layer_angstrom": 1.8, "contact_atoms": 52, "contact_atoms_over_3.6_angstrom_from_the_semiconductors": 32, "structure_from_the_learned_potential": {"lattice_angstrom": [[4.174, 5.904, 0.0], [-8.349, 5.904, 0.0], [-2.454, 4.551, 37.286]], "species": ["Hf", "Si", "Hf", "Si", "Hf", "Hf", "Si", "Si", "Si", "Si", "Hf", "Hf", "Hf", "Hf", "Hf", "Hf", "Hf", "Hf", "P", "In", "P", "P", "In", "In", "Hf", "Hf", "P", "P", "In", "P", "In", "In", "In", "P", "P", "In", "P", "In", "In", "In", "In", "P", "P", "P", "In", "In", "In", "P", "P", "P", "In", "In", "In", "P", "P", "P", "In", "In", "In", "P", "P", "P", "In", "In", "In", "P", "P", "P", "In", "In", "In", "P", "P", "P", "P", "P", "In", "In", "In", "P", "In", "In", "P", "In", "Hf", "P", "P", "Hf", "P", "In", "P", "P", "Hf", "Hf", "Hf", "Hf", "Hf", "Hf", "Hf", "Hf", "Si", "Si", "Si", "Hf", "Si", "Hf", "Si", "Si", "Hf", "Hf", "Si", "Si", "Hf", "Hf", "Hf", "Hf", "Hf", "Hf", "Hf", "Hf", "Si", "Si"], "cartesian_positions_angstrom": [[2.798, 3.921, -16.562], [2.119, 6.597, -16.579], [0.704, 0.968, -16.539], [0.039, 3.638, -16.546], [-2.676, 7.804, -16.513], [-4.756, 4.837, -16.502], [-2.049, 5.132, -16.522], [0.033, 8.07, -16.526], [-5.162, 7.339, -15.322], [-3.032, 10.297, -15.293], [0.062, 5.838, -14.909], [-2.068, 2.874, -14.917], [3.198, 5.866, -14.151], [1.068, 2.875, -14.094], [-3.054, 6.019, -14.026], [-0.956, 8.768, -13.936], [-4.276, 8.939, -13.411], [-6.259, 5.976, -13.352], [1.112, 7.197, -12.96], [-1.04, 4.284, -12.594], [-2.502, 7.901, -11.997], [-6.132, 8.076, -11.756], [-0.501, 1.492, -11.687], [-3.934, 4.945, -11.575], [1.949, 4.829, -11.65], [-0.556, 6.665, -11.185], [0.1, 4.769, -9.472], [-4.311, 10.53, -9.61], [-2.352, 8.891, -9.45], [-4.124, 4.056, -9.275], [-1.753, 2.824, -9.452], [2.117, 2.985, -9.201], [-4.144, 5.811, -7.347], [-2.133, 7.378, -7.366], [-6.266, 7.285, -7.296], [-4.21, 11.727, -7.345], [-1.998, 1.51, -7.27], [0.059, 6.004, -7.243], [-2.087, 8.855, -5.218], [-6.262, 8.855, -5.218], [-2.087, 2.952, -5.218], [-4.174, 4.428, -5.218], [-4.174, 10.331, -5.218], [0.0, 4.428, -5.218], [-4.174, 5.904, -3.131], [-4.174, 11.807, -3.131], [0.0, 5.904, -3.131], [-2.087, 7.38, -3.131], [-6.262, 7.38, -3.131], [2.087, 7.38, -3.131], [-2.087, 8.855, -1.044], [-6.262, 8.855, -1.044], [-2.087, 2.952, -1.044], [-4.174, 4.428, -1.044], [-4.174, 10.331, -1.044], [0.0, 4.428, -1.044], [-4.174, 5.904, 1.044], [-8.349, 5.904, 1.044], [0.0, 5.904, 1.044], [-2.087, 7.38, 1.044], [-6.262, 7.38, 1.044], [2.087, 7.38, 1.044], [-2.087, 8.855, 3.131], [-6.262, 8.855, 3.131], [-2.087, 2.952, 3.131], [-4.174, 4.428, 3.131], [-4.174, 10.331, 3.131], [0.0, 4.428, 3.131], [-4.174, 5.904, 5.218], [-8.349, 5.904, 5.218], [0.0, 5.904, 5.218], [-2.087, 7.38, 5.218], [-6.262, 7.38, 5.218], [2.087, 7.38, 5.218], [0.062, 4.299, 7.253], [-4.094, 10.319, 7.275], [-2.162, 2.999, 7.31], [-2.021, 8.74, 7.384], [-6.117, 8.67, 7.466], [-4.235, 4.547, 7.454], [-0.624, 6.196, 8.745], [-4.71, 6.715, 9.103], [2.101, 7.316, 9.448], [-4.237, 11.592, 9.467], [-2.255, 7.981, 10.376], [-6.53, 6.483, 11.118], [-4.201, 9.49, 11.117], [0.595, 6.444, 11.439], [-0.392, 8.988, 11.577], [-1.607, 2.922, 11.566], [-2.243, 5.85, 11.773], [0.788, 3.911, 11.768], [-4.425, 7.309, 12.528], [-2.317, 10.336, 12.666], [2.818, 4.468, 13.232], [0.794, 1.666, 13.235], [-3.486, 4.437, 13.456], [-1.364, 7.5, 13.544], [-0.363, 4.593, 14.11], [1.788, 7.41, 14.19], [-3.476, 8.896, 14.613], [-5.513, 5.982, 14.614], [-0.29, 2.316, 15.755], [-3.84, 11.43, 15.755], [1.772, 5.214, 15.777], [-5.922, 8.464, 15.794], [-2.382, 3.745, 15.85], [-0.29, 6.71, 15.888], [-0.979, 9.402, 15.897], [-3.063, 6.429, 15.896], [-3.467, 8.941, 17.054], [-5.555, 5.992, 17.056], [1.81, 7.436, 17.517], [-0.292, 4.485, 17.517], [2.814, 4.503, 18.277], [0.724, 1.551, 18.273], [-1.363, 7.453, 18.306], [-3.442, 4.498, 18.29], [-2.425, 10.412, 19.052], [-4.514, 7.471, 19.056], [0.738, 5.971, 19.523], [-1.339, 3.027, 19.532]]}, "structure_relaxed_in_r2scan": {"lattice_angstrom": [[4.174, 5.904, 0.0], [-8.349, 5.904, 0.0], [-2.457, 4.56, 37.324]], "species": ["Hf", "Si", "Hf", "Si", "Hf", "Hf", "Si", "Si", "Si", "Si", "Hf", "Hf", "Hf", "Hf", "Hf", "Hf", "Hf", "Hf", "P", "In", "P", "P", "In", "In", "Hf", "Hf", "P", "P", "In", "P", "In", "In", "In", "P", "P", "In", "P", "In", "In", "In", "In", "P", "P", "P", "In", "In", "In", "P", "P", "P", "In", "In", "In", "P", "P", "P", "In", "In", "In", "P", "P", "P", "In", "In", "In", "P", "P", "P", "In", "In", "In", "P", "P", "P", "P", "P", "In", "In", "In", "P", "In", "In", "P", "In", "Hf", "P", "P", "Hf", "P", "In", "P", "P", "Hf", "Hf", "Hf", "Hf", "Hf", "Hf", "Hf", "Hf", "Si", "Si", "Si", "Hf", "Si", "Hf", "Si", "Si", "Hf", "Hf", "Si", "Si", "Hf", "Hf", "Hf", "Hf", "Hf", "Hf", "Hf", "Hf", "Si", "Si"], "cartesian_positions_angstrom": [[2.799, 3.898, -16.553], [2.113, 6.595, -16.585], [0.707, 0.963, -16.54], [0.039, 3.641, -16.552], [-2.676, 7.794, -16.524], [-4.762, 4.838, -16.497], [-2.05, 5.127, -16.523], [0.037, 8.06, -16.536], [-5.16, 7.328, -15.317], [-3.043, 10.286, -15.286], [0.065, 5.822, -14.875], [-2.048, 2.883, -14.892], [3.198, 5.859, -14.192], [1.08, 2.904, -14.116], [-3.024, 6.016, -14.017], [-0.946, 8.736, -13.961], [-4.289, 8.925, -13.376], [-6.27, 5.976, -13.328], [1.142, 7.182, -12.962], [-1.038, 4.268, -12.55], [-2.461, 7.986, -11.958], [-6.127, 8.08, -11.718], [-0.431, 1.493, -11.747], [-3.935, 4.97, -11.571], [1.995, 4.884, -11.644], [-0.538, 6.668, -11.205], [0.056, 4.758, -9.498], [-4.333, 10.556, -9.597], [-2.375, 8.926, -9.442], [-4.142, 4.039, -9.279], [-1.787, 2.804, -9.48], [2.084, 3.015, -9.193], [-4.153, 5.81, -7.356], [-2.146, 7.379, -7.362], [-6.278, 7.295, -7.293], [-4.232, 11.74, -7.339], [-2.028, 1.514, -7.267], [0.04, 5.99, -7.259], [-2.087, 8.855, -5.218], [-6.262, 8.855, -5.218], [-2.087, 2.952, -5.218], [-4.174, 4.428, -5.218], [-4.174, 10.331, -5.218], [0.0, 4.428, -5.218], [-4.174, 5.904, -3.131], [-4.174, 11.807, -3.131], [0.0, 5.904, -3.131], [-2.087, 7.38, -3.131], [-6.262, 7.38, -3.131], [2.087, 7.38, -3.131], [-2.087, 8.855, -1.044], [-6.262, 8.855, -1.044], [-2.087, 2.952, -1.044], [-4.174, 4.428, -1.044], [-4.174, 10.331, -1.044], [0.0, 4.428, -1.044], [-4.174, 5.904, 1.044], [-8.349, 5.904, 1.044], [0.0, 5.904, 1.044], [-2.087, 7.38, 1.044], [-6.262, 7.38, 1.044], [2.087, 7.38, 1.044], [-2.087, 8.855, 3.131], [-6.262, 8.855, 3.131], [-2.087, 2.952, 3.131], [-4.174, 4.428, 3.131], [-4.174, 10.331, 3.131], [0.0, 4.428, 3.131], [-4.174, 5.904, 5.218], [-8.349, 5.904, 5.218], [0.0, 5.904, 5.218], [-2.087, 7.38, 5.218], [-6.262, 7.38, 5.218], [2.087, 7.38, 5.218], [0.07, 4.28, 7.224], [-4.092, 10.321, 7.265], [-2.168, 3.01, 7.31], [-2.013, 8.75, 7.397], [-6.089, 8.666, 7.457], [-4.22, 4.573, 7.464], [-0.553, 6.158, 8.753], [-4.738, 6.714, 9.171], [2.098, 7.312, 9.411], [-4.282, 11.569, 9.474], [-2.238, 7.962, 10.354], [-6.562, 6.514, 11.131], [-4.188, 9.511, 11.1], [0.585, 6.472, 11.437], [-0.434, 8.978, 11.618], [-1.542, 2.778, 11.621], [-2.185, 5.822, 11.824], [0.77, 3.926, 11.767], [-4.431, 7.302, 12.516], [-2.319, 10.351, 12.666], [2.823, 4.476, 13.24], [0.807, 1.685, 13.284], [-3.492, 4.448, 13.474], [-1.386, 7.504, 13.578], [-0.358, 4.608, 14.086], [1.765, 7.422, 14.19], [-3.484, 8.893, 14.618], [-5.494, 5.983, 14.622], [-0.304, 2.32, 15.775], [-3.845, 11.432, 15.739], [1.767, 5.22, 15.783], [-5.927, 8.469, 15.798], [-2.379, 3.758, 15.863], [-0.311, 6.707, 15.906], [-0.975, 9.395, 15.908], [-3.064, 6.435, 15.916], [-3.478, 8.962, 17.072], [-5.566, 5.992, 17.078], [1.803, 7.445, 17.528], [-0.299, 4.49, 17.533], [2.811, 4.508, 18.301], [0.718, 1.556, 18.3], [-1.362, 7.453, 18.331], [-3.438, 4.507, 18.316], [-2.428, 10.42, 19.075], [-4.513, 7.473, 19.078], [0.742, 5.967, 19.547], [-1.352, 3.03, 19.556]]}}, {"contact_face": "(100)", "contact_strains_percent": [3.3, -6.9], "area_angstrom2": 73.9, "formula": "Hf42In39P41Si23", "electron_barrier_eV": 0.29, "hole_barrier_eV": 1.05, "interface_energy_J_per_m2": 0.38, "k_mesh": [4, 4, 1], "largest_force_eV_per_angstrom": 0.07, "relaxation_settled": true, "thickest_mixed_layer_angstrom": 1.7, "contact_atoms": 65, "contact_atoms_over_3.6_angstrom_from_the_semiconductors": 39, "structure_from_the_learned_potential": {"lattice_angstrom": [[4.174, 5.904, 0.0], [-8.349, 5.904, 0.0], [0.921, 1.386, 43.126]], "species": ["Si", "Si", "Si", "Hf", "Hf", "Hf", "Si", "Si", "Si", "Hf", "Hf", "Hf", "Hf", "Hf", "P", "P", "Hf", "P", "In", "In", "In", "P", "P", "In", "In", "P", "P", "In", "In", "P", "In", "P", "P", "In", "P", "P", "In", "P", "In", "In", "In", "In", "In", "P", "P", "P", "In", "In", "In", "P", "P", "P", "In", "In", "In", "P", "P", "P", "In", "In", "In", "P", "P", "P", "In", "In", "In", "P", "P", "P", "In", "In", "In", "P", "P", "P", "In", "P", "P", "In", "P", "In", "In", "In", "P", "P", "In", "P", "P", "In", "In", "In", "P", "Hf", "P", "Hf", "Hf", "Hf", "Hf", "Hf", "Si", "Si", "P", "Hf", "Hf", "Hf", "Si", "Si", "Si", "Hf", "Hf", "Hf", "Hf", "Hf", "Hf", "Si", "Si", "Si", "Hf", "Hf", "Hf", "Si", "Si", "Si", "Hf", "Hf", "Hf", "Hf", "Hf", "Hf", "Si", "Si", "Si", "Hf", "Hf", "Hf", "Si", "Si", "Si", "Hf", "Hf", "Hf", "Hf", "Hf", "Hf"], "cartesian_positions_angstrom": [[-4.858, 10.738, -18.11], [-2.081, 8.774, -18.104], [0.678, 6.786, -18.075], [-7.425, 7.059, -17.267], [-4.705, 5.12, -17.233], [-1.956, 3.066, -17.136], [-0.456, 5.222, -16.524], [-3.254, 7.334, -16.364], [-5.784, 9.138, -16.345], [-3.215, 10.129, -16.006], [2.247, 5.963, -16.003], [-0.589, 8.012, -15.97], [0.332, 3.19, -14.975], [-2.64, 5.193, -14.87], [0.277, 0.556, -14.748], [-5.129, 4.351, -14.711], [-5.541, 6.854, -14.539], [0.08, 5.958, -14.437], [-2.473, 2.328, -13.866], [-2.799, 8.198, -13.628], [-5.397, 9.843, -13.439], [-0.829, 4.501, -13.062], [-6.305, 7.292, -11.807], [-4.118, 5.892, -11.662], [4.099, 5.799, -11.535], [2.052, 7.381, -11.468], [-2.117, 7.495, -11.27], [-0.064, 6.026, -11.114], [-6.207, 8.736, -9.552], [-4.162, 4.502, -9.481], [-2.108, 3.004, -9.407], [-4.222, 10.353, -9.356], [0.058, 4.334, -9.276], [-2.093, 8.998, -9.272], [-6.26, 7.372, -7.362], [2.078, 7.412, -7.328], [-4.161, 5.919, -7.316], [-2.061, 7.383, -7.296], [4.151, 5.927, -7.279], [0.03, 5.908, -7.257], [-2.087, 8.855, -5.218], [-6.262, 8.855, -5.218], [-2.087, 2.952, -5.218], [-4.174, 4.428, -5.218], [-4.174, 10.331, -5.218], [0.0, 4.428, -5.218], [-4.174, 5.904, -3.131], [-4.174, 11.807, -3.131], [0.0, 5.904, -3.131], [-2.087, 7.38, -3.131], [-6.262, 7.38, -3.131], [2.087, 7.38, -3.131], [-2.087, 8.855, -1.044], [-6.262, 8.855, -1.044], [-2.087, 2.952, -1.044], [-4.174, 4.428, -1.044], [-4.174, 10.331, -1.044], [0.0, 4.428, -1.044], [-4.174, 5.904, 1.044], [-8.349, 5.904, 1.044], [0.0, 5.904, 1.044], [-2.087, 7.38, 1.044], [-6.262, 7.38, 1.044], [2.087, 7.38, 1.044], [-2.087, 8.855, 3.131], [-6.262, 8.855, 3.131], [-2.087, 2.952, 3.131], [-4.174, 4.428, 3.131], [-4.174, 10.331, 3.131], [0.0, 4.428, 3.131], [-4.174, 5.904, 5.218], [-8.349, 5.904, 5.218], [0.0, 5.904, 5.218], [-2.087, 7.38, 5.218], [-6.262, 7.38, 5.218], [2.087, 7.38, 5.218], [2.05, 3.056, 7.21], [-4.167, 4.309, 7.22], [-0.047, 4.453, 7.306], [-2.112, 8.813, 7.326], [-4.162, 10.343, 7.332], [-2.061, 2.854, 7.435], [-4.28, 5.872, 9.182], [-0.019, 0.221, 9.21], [-6.25, 7.505, 9.266], [-2.193, 7.295, 9.366], [-0.026, 5.854, 9.46], [2.069, 7.379, 9.765], [-5.148, 4.463, 11.11], [-1.093, 4.265, 11.572], [1.534, 2.456, 11.666], [-2.435, 8.294, 11.729], [-4.886, 10.576, 12.636], [-1.236, 1.286, 12.62], [0.409, 6.835, 12.76], [-6.566, 5.494, 12.928], [-3.724, 3.564, 12.97], [1.173, 4.594, 13.992], [-4.52, 8.352, 13.99], [-1.764, 6.376, 14.045], [-1.418, 3.62, 14.341], [1.128, 1.8, 14.367], [-4.389, 5.637, 14.378], [-4.48, 11.378, 15.217], [-1.728, 9.381, 15.218], [1.105, 7.45, 15.266], [-6.026, 9.153, 16.09], [-0.47, 5.227, 16.101], [-3.258, 7.222, 16.137], [-3.091, 4.467, 16.409], [-5.892, 6.43, 16.422], [-0.293, 2.523, 16.544], [-1.007, 7.425, 17.562], [-3.786, 9.4, 17.573], [1.777, 5.45, 17.555], [-5.337, 4.242, 17.895], [-8.123, 6.2, 17.916], [-2.574, 2.281, 17.919], [-3.77, 6.464, 18.764], [-6.539, 8.44, 18.788], [-0.992, 4.516, 18.793], [-2.186, 8.699, 19.668], [-4.978, 10.68, 19.672], [0.6, 6.736, 19.673], [-3.747, 3.551, 20.022], [-6.522, 5.517, 20.015], [-0.958, 1.595, 20.015], [-1.647, 6.5, 21.115], [-4.437, 8.478, 21.1], [1.119, 4.54, 21.12], [-4.27, 5.752, 21.457], [-7.061, 7.721, 21.46], [-1.496, 3.782, 21.474], [-1.666, 9.422, 22.333], [-4.472, 11.408, 22.336], [1.1, 7.449, 22.367], [-3.263, 7.184, 23.192], [-6.045, 9.155, 23.197], [-0.473, 5.222, 23.249], [-3.082, 4.475, 23.588], [-5.871, 6.443, 23.571], [-0.314, 2.516, 23.592], [-1.058, 7.442, 24.663], [-3.764, 9.419, 24.568], [1.809, 5.423, 24.681]]}, "structure_relaxed_in_r2scan": {"lattice_angstrom": [[4.174, 5.904, 0.0], [-8.349, 5.904, 0.0], [0.925, 1.39, 43.161]], "species": ["Si", "Si", "Si", "Hf", "Hf", "Hf", "Si", "Si", "Si", "Hf", "Hf", "Hf", "Hf", "Hf", "P", "P", "Hf", "P", "In", "In", "In", "P", "P", "In", "In", "P", "P", "In", "In", "P", "In", "P", "P", "In", "P", "P", "In", "P", "In", "In", "In", "In", "In", "P", "P", "P", "In", "In", "In", "P", "P", "P", "In", "In", "In", "P", "P", "P", "In", "In", "In", "P", "P", "P", "In", "In", "In", "P", "P", "P", "In", "In", "In", "P", "P", "P", "In", "P", "P", "In", "P", "In", "In", "In", "P", "P", "In", "P", "P", "In", "In", "In", "P", "Hf", "P", "Hf", "Hf", "Hf", "Hf", "Hf", "Si", "Si", "P", "Hf", "Hf", "Hf", "Si", "Si", "Si", "Hf", "Hf", "Hf", "Hf", "Hf", "Hf", "Si", "Si", "Si", "Hf", "Hf", "Hf", "Si", "Si", "Si", "Hf", "Hf", "Hf", "Hf", "Hf", "Hf", "Si", "Si", "Si", "Hf", "Hf", "Hf", "Si", "Si", "Si", "Hf", "Hf", "Hf", "Hf", "Hf", "Hf"], "cartesian_positions_angstrom": [[-4.86, 10.704, -18.137], [-2.111, 8.76, -18.118], [0.676, 6.771, -18.08], [-7.428, 7.041, -17.288], [-4.716, 5.088, -17.244], [-1.955, 3.057, -17.154], [-0.46, 5.206, -16.538], [-3.24, 7.352, -16.383], [-5.768, 9.164, -16.364], [-3.208, 10.15, -15.976], [2.279, 5.952, -16.02], [-0.585, 8.042, -15.984], [0.358, 3.183, -14.994], [-2.656, 5.187, -14.925], [0.254, 0.576, -14.747], [-5.121, 4.324, -14.634], [-5.541, 6.861, -14.623], [0.091, 6.006, -14.446], [-2.416, 2.322, -13.934], [-2.879, 8.136, -13.641], [-5.448, 9.728, -13.366], [-0.828, 4.537, -13.097], [-6.314, 7.253, -11.802], [-4.112, 5.954, -11.568], [4.054, 5.751, -11.586], [2.041, 7.409, -11.51], [-2.098, 7.53, -11.295], [-0.062, 6.053, -11.132], [-6.207, 8.711, -9.562], [-4.149, 4.495, -9.444], [-2.097, 2.999, -9.424], [-4.239, 10.355, -9.358], [0.062, 4.341, -9.299], [-2.102, 9.012, -9.276], [-6.268, 7.375, -7.349], [2.08, 7.412, -7.329], [-4.16, 5.93, -7.312], [-2.061, 7.394, -7.297], [4.148, 5.918, -7.289], [0.026, 5.903, -7.276], [-2.087, 8.855, -5.218], [-6.262, 8.855, -5.218], [-2.087, 2.952, -5.218], [-4.174, 4.428, -5.218], [-4.174, 10.331, -5.218], [0.0, 4.428, -5.218], [-4.174, 5.904, -3.131], [-4.174, 11.807, -3.131], [0.0, 5.904, -3.131], [-2.087, 7.38, -3.131], [-6.262, 7.38, -3.131], [2.087, 7.38, -3.131], [-2.087, 8.855, -1.044], [-6.262, 8.855, -1.044], [-2.087, 2.952, -1.044], [-4.174, 4.428, -1.044], [-4.174, 10.331, -1.044], [0.0, 4.428, -1.044], [-4.174, 5.904, 1.044], [-8.349, 5.904, 1.044], [0.0, 5.904, 1.044], [-2.087, 7.38, 1.044], [-6.262, 7.38, 1.044], [2.087, 7.38, 1.044], [-2.087, 8.855, 3.131], [-6.262, 8.855, 3.131], [-2.087, 2.952, 3.131], [-4.174, 4.428, 3.131], [-4.174, 10.331, 3.131], [0.0, 4.428, 3.131], [-4.174, 5.904, 5.218], [-8.349, 5.904, 5.218], [0.0, 5.904, 5.218], [-2.087, 7.38, 5.218], [-6.262, 7.38, 5.218], [2.087, 7.38, 5.218], [2.041, 3.071, 7.212], [-4.172, 4.313, 7.218], [-0.059, 4.464, 7.303], [-2.11, 8.809, 7.336], [-4.159, 10.339, 7.309], [-2.062, 2.847, 7.443], [-4.288, 5.884, 9.176], [-0.013, 0.257, 9.155], [-6.239, 7.541, 9.279], [-2.19, 7.288, 9.37], [-0.026, 5.845, 9.483], [2.066, 7.393, 9.75], [-5.132, 4.517, 11.142], [-1.039, 4.187, 11.537], [1.518, 2.413, 11.677], [-2.38, 8.318, 11.729], [-4.873, 10.588, 12.598], [-1.195, 1.318, 12.707], [0.422, 6.874, 12.749], [-6.568, 5.498, 12.992], [-3.675, 3.581, 12.989], [1.196, 4.628, 13.97], [-4.484, 8.397, 13.996], [-1.719, 6.399, 14.054], [-1.391, 3.669, 14.367], [1.169, 1.829, 14.386], [-4.368, 5.643, 14.419], [-4.487, 11.377, 15.237], [-1.712, 9.361, 15.235], [1.118, 7.439, 15.288], [-6.046, 9.144, 16.103], [-0.471, 5.203, 16.128], [-3.257, 7.191, 16.133], [-3.088, 4.454, 16.426], [-5.887, 6.422, 16.43], [-0.306, 2.494, 16.546], [-1.012, 7.402, 17.563], [-3.798, 9.373, 17.552], [1.772, 5.437, 17.558], [-5.336, 4.233, 17.909], [-8.118, 6.184, 17.92], [-2.577, 2.269, 17.931], [-3.773, 6.446, 18.785], [-6.546, 8.424, 18.798], [-0.985, 4.497, 18.812], [-2.193, 8.684, 19.671], [-4.978, 10.653, 19.668], [0.588, 6.718, 19.68], [-3.739, 3.549, 20.04], [-6.519, 5.516, 20.029], [-0.958, 1.581, 20.028], [-1.649, 6.495, 21.127], [-4.436, 8.463, 21.116], [1.126, 4.539, 21.126], [-4.278, 5.728, 21.487], [-7.069, 7.707, 21.476], [-1.498, 3.766, 21.504], [-1.675, 9.409, 22.35], [-4.461, 11.387, 22.348], [1.098, 7.434, 22.389], [-3.261, 7.171, 23.222], [-6.047, 9.15, 23.212], [-0.472, 5.219, 23.271], [-3.101, 4.454, 23.629], [-5.879, 6.428, 23.596], [-0.318, 2.488, 23.619], [-1.056, 7.436, 24.687], [-3.78, 9.386, 24.604], [1.81, 5.414, 24.7]]}}], "notes_on_the_results": {"notes": ["at electron barriers under 0.09 eV the Fermi level is inside r²SCAN's own conduction band, whose electrons may hold the barrier up", "in all of its cells the two crystals have mixed, so the interface isn't abrupt: the barrier there is that of the mixed layer found, and not of the contact's own crystal and face, and the interface energy includes the heat of that reaction, as far as this thin cell and short search let it go", "the search could add or remove atoms at the chemical potentials given, as if from a reservoir, and the interface energy includes what that gained; had the two crystals been their only source, with pure elements left over, the same cells would give 1.29 J/m², or less if those elements reacted in turn"]}, "run_times": ["structure search with the learned potential PET-MAD, 4 runs (122 to 192 atoms): 904 to 1,749 s each on 16 vCPUs (AMD EPYC).", "r²SCAN relaxation in our DFT code, 2 runs (122 to 145 atoms): 123 to 399 s each on 16 vCPUs (Intel Xeon).", "r²SCAN single point in our DFT code (122 atoms): 1,693 s on 16 vCPUs (Intel Xeon).", "r²SCAN single point in our DFT code (145 atoms): 442 s on 16 vCPUs (Intel Xeon)."]}